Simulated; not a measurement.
{"formula": "Zn2SnO4", "space_group": "P4_122", "property": "a dopant's or impurity's charge states, levels and formation energy", "of": {"defect": "P on Zn's site", "site": ["Zn", "4c", 0.2538, 0.2538, 0.375]}, "series": ["Guests on Zn's site in Zn2SnO4 (P4_122)", "P on Zn's site in different crystals"], "results": {"r²SCAN": {"method": {"name": "r²SCAN supercell at one k-point, searched from several starting structures in PBEsol, corrected for its size, and set against HSE06's band edges, with the energies of the states that are stable or nearly so from a larger supercell of 280 atoms", "program": "VASP 6.6.1 for the supercells and the alignment of the band edges, and our DFT code for the host's permittivities, gap in HSE06 and competing phases, with our own scripts for the search, the relaxations and the size correction", "known_error": "As it's run here, against 16 measured levels of s and p elements on a site (12 in Si or Ge), this method was 0.09 eV off on average, or 7% of the gap (34% at worst), where guessing mid-gap is 31% off. That passed our mark. It gave no value for 2 more. The tests of the method as it's run here weren't blind: the calculation, and our rules for which values count, were refined after results on those cases had been seen, though nothing was fitted to them. Formation energies were checked only for 8 interstitial 3d metals in Si, and were 0.43 eV (16%) from measured ones on average, and mostly too low.", "formation_energies": "They are VASP's, all lowered by 0.08 eV, which is our DFT code's difference from it on single points at a charge of +3, each with its own elements. That is because VASP's PAW files here are lighter."}, "values": {"host_band_gap_in_HSE06_eV": 3.27, "stable_charges": [3, 2], "further_charges_may_be_stable": true, "transition_levels": [{"charges": "+3/+2", "above_valence_band_eV": null, "below_conduction_band_eV": null}], "formation_energy_with_fermi_level_at_valence_band_top_eV": {"+3": -5.96, "+2": null}, "formation_energy_with_fermi_level_in_mid_gap_eV": -1.05, "growth_for_these_energies": {"favours_the_defect": "most", "chemical_potentials_from_elements_at_0_K_eV": {"P": -1.92, "Zn": -0.48}, "in_equilibrium_with": ["the phases into which the crystal would decompose, in its place", "elemental Sn", "solid ZnO from the Materials Project", "solid SnO₂ from the Materials Project", "solid Zn₃(PO₄)₂ from the Materials Project"]}}, "bader_charges": {"method": "Bader's partition of r²SCAN's density in our DFT code, on VASP's structures and spins, in units of e. They are usually much smaller than formal charges.", "by_the_cell's_charge": {"+3": {"guest": 3.87, "atom_that_it_replaces": 1.35, "nearest_neighbours": [{"element": "O", "count": 4, "mean_charge": -1.52, "in_the_perfect_crystal": -1.31}]}}}, "second_code": {"method": "Our DFT code repeated the stable states in r²SCAN as single points on VASP's structures and spins, with its own PAW files and its own energies of the elements. It then searched each for a lower electronic state, with the spin free and the atoms held. The structures, the band edges, any change in a larger supercell and any hydrogen-like estimate are taken from the first calculation, so those aren't checked.", "formation_energy_from_the_elements_in_mid_gap": {"VASP_eV": -2.42, "dft_eV": -2.5, "difference_as_percent": -3.3}, "search_by_charge": {"+3": "It found no state more than 0.05 eV lower."}}}, "HSE06": {"method": {"name": "HSE06 supercell at one k-point, with the atoms relaxed from where r²SCAN left them after a search in PBEsol, and corrected for its size, with r²SCAN's changes of energy in a larger supercell of 280 atoms", "program": "Our DFT code, after the semilocal runs in VASP 6.6.1, with our own scripts for the search, the relaxations and the size correction", "known_error": "As it's run here, against 18 measured levels of s and p elements on a site (13 in Si or Ge), this method was 0.08 eV off on average, or 9% of the gap (36% at worst), and mostly too high, where guessing mid-gap is 32% off. That passed our mark. The tests of the method as it's run here weren't blind: the calculation, and our rules for which values count, were refined after results on those cases had been seen, though nothing was fitted to them."}, "values": {"host_band_gap_eV": 3.31, "stable_charges": null, "transition_levels": [{"charges": "+3/+2", "above_valence_band_eV": null, "below_conduction_band_eV": null}, {"charges": "+2/+1", "above_valence_band_eV": null, "below_conduction_band_eV": null}, {"charges": "+1/0", "above_valence_band_eV": null, "below_conduction_band_eV": null}]}}, "DD-RSH-CAM": {"method": {"name": "DD-RSH-CAM supercell at one k-point, with the atoms relaxed from where r²SCAN left them after a search in PBEsol, and corrected for its size, with r²SCAN's changes of energy in a larger supercell of 280 atoms", "program": "Our DFT code, after the semilocal runs in VASP 6.6.1, with our own scripts for the search, the relaxations and the size correction", "known_error": "As it's run here, against 16 measured levels of s and p elements on a site (13 in Si or Ge), this method was 0.10 eV off on average, or 10% of the gap (42% at worst), and mostly too high, where guessing mid-gap is 31% off. That passed our mark. It gave no value for 2 more. The tests of the method as it's run here weren't blind: the calculation, and our rules for which values count, were refined after results on those cases had been seen, though nothing was fitted to them."}, "values": {"host_band_gap_eV": 4.78, "stable_charges": null, "transition_levels": [{"charges": "+3/+2", "above_valence_band_eV": null, "below_conduction_band_eV": null}, {"charges": "+2/+1", "above_valence_band_eV": null, "below_conduction_band_eV": null}, {"charges": "+1/0", "above_valence_band_eV": null, "below_conduction_band_eV": null}]}}}, "agreement": "This defect has settled charges or levels only in r²SCAN, so no other functional confirms them.", "formation_energy_from_the_elements_in_mid_gap": {"about": "The guest comes from its element at 0 K, and any atom that it replaces returns to its own, so no compound limits their chemical potentials. The Fermi level is in the middle of HSE06's gap, and each method has its own lowest charge there. The elements have r²SCAN's structures and magnetic orders in each method, but for weak moments and moves worth under 0.05 eV, and any change that r²SCAN found in a larger supercell is added in each. Unless it's noted otherwise, the r²SCAN and rev-vdW-DF2 values are VASP's, shifted by our DFT code's difference from it on single points in r²SCAN. The HSE06 value comes from the same code and supercells as its levels, with no dispersion forces. The rev-vdW-DF2 value comes from single points in VASP on r²SCAN's structures and spins, at each charge within 0.5 eV of the lowest in r²SCAN. HSE06's and rev-vdW-DF2's formation energies haven't been checked against measurements.", "r²SCAN": {"program": "VASP, shifted towards our DFT code", "charge": 3, "energy_eV": -2.5}, "HSE06": {"program": "our DFT code", "charge": 3, "energy_eV": -2.67, "by_charge_with_fermi_level_at_valence_band_top_eV": {"+3": -7.64}}, "rev-vdW-DF2": {"program": "VASP, shifted towards our DFT code", "charge": 3, "energy_eV": -2.48}, "agreement": {"on_the_sign": "they agree", "spread_eV": 0.19, "spread_as_percent_of_the_mean_size": 7}}, "explaining_quantities": {"about": "These are for the first supercell, and the charges that came out stable, except those whose energy is only an estimate. Each functional relaxes from the last one's structure, and stops once it's predicted to gain under 8 meV more (16 in r²SCAN, after its first step), so distances may be a few hundredths of an Å off its own minimum, or still the last one's. One k-point can split bonds that should be equal, by as much as 6% for a soft centre in a narrow gap, and so a splitting of that size doesn't show a real distortion. A guest's move off its site may be false too. Orbitals are Kohn–Sham ones at the supercell's one k-point, which misses the band edges, and count from that functional's own valence-band top with no correction for the cell's charge, so they aren't transition levels. The nearest atoms needn't all be bonded.", "host_band_edges_on_r²SCAN's_structure_with_the_mean_potentials_aligned": {"r²SCAN": {"valence_band_top_eV": 0.0, "conduction_band_bottom_eV": 2.01}, "HSE06": {"valence_band_top_eV": -0.96, "conduction_band_bottom_eV": 2.31}}, "host_static_permittivity_in_r²SCAN_principal_values": [10.9, 10.9, 10.9], "r²SCAN": {"moments_and_shares": "within VASP's atomic spheres", "nearest_atoms_of_the_replaced_atom_Å": {"O": [1.97, 1.97, 2.01, 2.02]}, "by_charge": {"+3": {"nearest_atoms_Å": {"O": [1.55, 1.55, 1.57, 1.57]}, "guest_off_its_site_Å": 0.03, "largest_move_of_a_host_atom_Å": 0.46, "the_cell's_moment_μB": 0, "highest_filled_orbital": {"eV": -0.07, "percent_on_the_guest": 0}, "lowest_empty_orbital": {"eV": 2.46, "percent_on_the_guest": 1}}}}, "HSE06": {"moments_and_shares": "Hirshfeld's and Voronoi's, in our DFT code", "nearest_atoms_of_the_replaced_atom_Å": {"O": [1.98, 1.98, 2.02, 2.02]}, "by_charge": {"+3": {"is_settled": false, "nearest_atoms_Å": {"O": [1.55, 1.55, 1.57, 1.57]}, "guest_off_its_site_Å": 0.02, "largest_move_of_a_host_atom_Å": 0.46, "the_cell's_moment_μB": 0, "highest_filled_orbital": {"eV": -0.05, "percent_on_the_guest": 0}, "lowest_empty_orbital": {"eV": 3.78, "percent_on_the_guest": 1}}}}, "DD-RSH-CAM": {"moments_and_shares": "Hirshfeld's and Voronoi's, in our DFT code", "nearest_atoms_of_the_replaced_atom_Å": {"O": [1.99, 1.99, 2.03, 2.03]}, "by_charge": {"+3": {"is_settled": false, "nearest_atoms_Å": {"O": [1.54, 1.54, 1.56, 1.56]}, "guest_off_its_site_Å": 0.03, "largest_move_of_a_host_atom_Å": 0.48, "the_cell's_moment_μB": 0, "highest_filled_orbital": {"eV": -0.04, "percent_on_the_guest": 0}, "lowest_empty_orbital": {"eV": 5.28, "percent_on_the_guest": 1}}}}}, "structure": {"host": {"relaxed_in": "r²SCAN", "relaxed_by": "our DFT code", "cell": {"a": 6.133, "c": 8.615}, "sites": [["Zn", "4a", 0, 0.225, 0], ["Zn", "4c", 0.2538, 0.2538, 0.375], ["Sn", "4b", 0.5, 0.2339, 0], ["O", "8d", 0.0103, 0.2554, 0.7561], ["O", "8d", 0.2574, 0.4776, 0.9901]], "starting_structure": "a calculated one from the Alexandria database"}, "defect_in_r²SCAN": {"supercell_vectors_Å": [[6.133, 6.133, -8.615], [6.133, -6.133, -8.615], [-6.133, 6.133, -8.615]], "the_16_nearest_atoms_from_the_guest_by_charge_Å": {"+3": [["O", 0.05, -1.33, 0.8], ["O", -1.32, 0.04, -0.81], ["O", 1.22, 0.07, -0.98], ["O", 0.07, 1.23, 0.97], ["Sn", -2.98, 1.52, -1.05], ["Sn", 1.52, -2.99, 1.03], ["O", 2.97, 1.62, 0.98], ["O", 2.98, -1.6, 0.97], ["O", 1.63, 2.96, -1.0], ["O", -1.6, 2.98, -0.99], ["Sn", -0.15, 1.42, 3.23], ["Sn", 1.43, -0.15, -3.25], ["O", 1.33, -0.05, 3.3], ["O", -1.5, -0.07, 3.25], ["O", -0.04, 1.33, -3.32], ["O", -0.06, -1.5, -3.27]]}}}, "notes": {"on all the methods": ["Charges from +3 to +1 were calculated, in a supercell of 112 atoms whose images lie 12.2 Å apart. There, at one mean-value k-point, away from Γ, VASP relaxed 31 defect structures with PBEsol, and then, with r²SCAN, the best at each charge that the defect held. A relaxation stops, often at its first step in the second functional, once it is predicted to gain under 4 meV more in the first or 8 meV in the second (16 after its first step), and that gain is counted. One that runs out of steps may have up to 50 meV left. The size correction (after Kumagai and Oba) uses a static permittivity of 10.9. Of the structures in PBEsol, 4 began from random distortions on the reported site, at a charge of +3. Where PBEsol left other forms near the best there, the lowest few were relaxed in r²SCAN too. Last, two in PBEsol began from the best structure of a nearby charge. That stage found no clearly lower state that is counted. Each of two sites of Zn had its own search through the charges. The numbers here are for the site Zn2, on which the defect costs least in PBEsol at a charge of +3.", "The levels on the other site are only for information, and are from r²SCAN's energies in the first supercell, counted from HSE06's valence-band top. On Zn1 it costs 1.30 eV more in mid-gap, and has (+3/+2) at 2.63 eV; (+2/+1) at 2.68 eV; (+1/0) shallow, about 0.028 eV from the conduction-band bottom by a hydrogen-like model.", "Only the nearest neighbours are listed, so longer bonds may be left out.", "An element's sites are numbered in the order in which the structure lists them.", "Every value leaves out spin–orbit coupling, which in r²SCAN hardly changes the host's gap.", "The host was relaxed with its symmetry kept. On a coarser k-mesh that both codes took, VASP's gap with the supercell's PAW files differs from our DFT code's in HSE06 by −0.052 eV (−1.6%), and in DD-RSH-CAM by −0.070 eV (−1.5%). The conduction-band bottom is set by our DFT code's gap, so depths below it from VASP's cells would change by as much against VASP's own.", "DD-RSH-CAM's share of exact exchange comes from the electronic permittivity in r²SCAN, and wasn't made self-consistent. Fitted to the screening in the random-phase approximation on r²SCAN's bands, its inverse range is 1.46 Å⁻¹.", "The search can still miss a lower structure. In 91 settled defects of a random sample, twelve further random starting structures at each charge that they held lowered the least energy at some Fermi level by over 0.1 eV in 11, in r²SCAN's first supercell. The median of those falls was 0.4 eV (17% of the gap), and the largest 1.9 eV. Counting unstable charges too, 27 of 424 states fell by over 0.1 eV. This record's values include no such further random structures.", "To scale any error here, 0.1 eV is 3.1% of this crystal's gap in HSE06. The tests and other runs of ours that the methods' notes cite mostly used earlier builds of the programs."], "on r²SCAN": ["Aligned by the mean electrostatic potential, HSE06's valence-band top lies 0.96 eV below r²SCAN's, and its conduction-band bottom 0.30 eV above r²SCAN's, whose gap is 2.01 eV with the supercell's settings. Unless it is said below, a deep level stays put while those edges move, so its depth changes by that edge's shift.", "With r²SCAN, VASP also relaxed the states that are stable or nearly so in a larger supercell, of 280 atoms whose images lie 16.2 Å apart, and corrected them likewise. That changed their energies by −0.17 eV at +3. The results include those changes, while the structures are the first cell's. Any other charge takes the change of the nearest one that was repeated. Counting from the valence-band top, the first cell alone gave (+3/+2) not settled; (+2/+1) not settled; (+1/0) not settled. A still larger cell might move the formation energy by up to as much again, either way.", "The level (+3/+2) isn't settled: at a charge of +2, no state was found that holds its electron, but with a calculated band mass of 0.25 free-electron masses that would be bound too tightly for a hydrogen-like model. It isn't known whether the defect can turn negative.", "At a charge of +3, it has 4 O at 1.56 Å, where Zn had 4 O at 1.97 to 2.02 Å.", "At a charge of +1 it or the atoms near it can rearrange, but the best such structure that was found misses being stable by 0.69 eV where it comes nearest: it has 3 O at 1.63 to 1.67 Å, where Zn had 4 O at 1.97 to 2.02 Å (of which 1 O is now 2.56 Å away).", "These energies put the crystal 7 meV per atom above its competing phases of other formulas, which is within the functional's error, so it is taken as level with them, which narrows the chemical potentials' range or fixes them.", "These further numbers aren't settled. With a calculated band mass of 0.25 free-electron masses, a hydrogen-like model would bind the electron at a charge of +2 by roughly 0.25 eV, though it doesn't hold for so tight an orbit.", "Whether a charge more negative than +2 is stable isn't known, since that turns on an energy that this method can't give.", "These numbers aren't settled, and are only for information. With the Fermi level at the valence-band top, the formation energy came out at −2.94 eV or less at a charge of +2, 0.22 eV or less at +1 and 3.46 eV or less at 0. A bound isn't a run's energy, but that of the next charge with a weakly bound carrier added.", "O₂ is taken as no richer than at 1000 K and 1 bar, and all else is at 0 K. With the Fermi level less than 1.99 eV above the valence-band top its energy is below zero, so it would form until it had pushed the Fermi level back.", "The size correction reaches 1.6 eV in the first supercell, so the energy at a charge of +3 is less sure. HSE06 often makes so wide a gap too narrow, by a few tenths of an eV or, in the widest, by over 2 eV, so levels may lie further from one edge or both than is given, and one just inside the true gap may be missed. The edges' error also passes into the formation energies of charged states, and of those with a shallow or localised carrier.", "The chemical potentials rest on energies at 0 K in r²SCAN, by our DFT code, of the elements, the host and any competing phases, each relaxed within its symmetry and searched for lower magnetic states in small cells. Those phases were picked from lists of known and predicted crystals by earlier calculations and learned potentials' estimates, so one may have been missed. Unmeasured cells that seem to be only the host with a little of the guest weren't counted."], "on HSE06": ["Our DFT code then relaxed the perfect cell and three of the defect's structures in HSE06, on the same lattice. The perfect cell's atoms moved by up to 0.02 Å, which gained 0.13 eV, and the defect's structures were given the same moves beforehand. The valence-band top and the gap of 3.31 eV are HSE06's by our DFT code for the crystal's own cell, whose atoms were relaxed likewise, but on a k-mesh and with its symmetry kept. That widened the gap by 0.04 eV.", "At each structure's end our DFT code searched for a lower electronic state, with the net spin free. The atoms were held in that search, so it can miss a state that is lower only once they have moved. For the states that count it found none more than 0.03 eV lower.", "With r²SCAN, VASP also relaxed the states that are stable or nearly so in a larger supercell, of 280 atoms whose images lie 16.2 Å apart, and corrected them likewise. That changed their energies by −0.17 eV at +3. HSE06 wasn't run in that cell, and its energies at those charges are given the same changes. Any other charge takes the change of the nearest one that was repeated.", "As the Fermi level rises through the gap, the defect's charge seems to go from +3 to +2, then +1, then 0. (+3/+2) isn't settled: at a charge of +2, no state was found that holds its electron, but with a calculated band mass of 0.25 free-electron masses that would be bound too tightly for a hydrogen-like model. (+2/+1) isn't settled: at a charge of +2, no state was found that holds its electron, but with a calculated band mass of 0.25 free-electron masses that would be bound too tightly for a hydrogen-like model. (+1/0) isn't settled: at a charge of +1, a further electron may well be held like the one before it, but this method can't show by how much. It isn't known whether the defect can turn negative.", "Counting from the valence-band top, the study from r²SCAN's energies, in HSE06's gap of 3.27 eV on r²SCAN's structure, has (+3/+2) not settled; (+2/+1) not settled; (+1/0) not settled. Not all of that study's levels are settled.", "At a charge of +3, it has 4 O at 1.56 Å, where Zn had 4 O at 1.98 to 2.02 Å.", "In HSE06 some of the charge is in a band at a charge of +2, so that state is left out.", "The defect's own relaxation in HSE06 gained 0.04 eV at +3 and 0.03 eV at +1.", "These further numbers aren't settled. A state at a charge of +2 isn't counted, since some of the charge is in a band. If it is counted, then by HSE06's own states, at +3, +2 and +1, (+3/+2) lies 0.20 eV below the conduction-band bottom, and (+2/+1) lies 0.73 eV inside the conduction band. The energy of so spread an electron depends on the cell. At its one k-point, the perfect crystal's lowest empty level lies 0.71 eV above the conduction-band bottom, and the electron gains up to 0.10 eV by exchange with itself.", "HSE06 often makes so wide a gap too narrow, by a few tenths of an eV or, in the widest, by over 2 eV, so levels may lie further from one edge or both than is given, and one just inside the true gap may be missed."], "on DD-RSH-CAM": ["Our DFT code then relaxed the perfect cell and three of the defect's structures in DD-RSH-CAM, on the same lattice. The perfect cell's atoms moved by up to 0.04 Å, which gained 0.55 eV, and the defect's structures were given the same moves beforehand. The valence-band top and the gap of 4.78 eV are DD-RSH-CAM's by our DFT code for the crystal's own cell, whose atoms were relaxed likewise, but on a k-mesh and with its symmetry kept. That widened the gap by 0.08 eV. DD-RSH-CAM's share of exact exchange falls from 100% at short range to 24% at long range, which is the inverse of the crystal's electronic permittivity, and is half way between at 0.3 Å.", "At each structure's end our DFT code searched for a lower electronic state, with the net spin free. The atoms were held in that search, so it can miss a state that is lower only once they have moved. For the states that count it found none more than 0.03 eV lower.", "With r²SCAN, VASP also relaxed the states that are stable or nearly so in a larger supercell, of 280 atoms whose images lie 16.2 Å apart, and corrected them likewise. That changed their energies by −0.17 eV at +3. DD-RSH-CAM wasn't run in that cell, and its energies at those charges are given the same changes. Any other charge takes the change of the nearest one that was repeated.", "As the Fermi level rises through the gap, the defect's charge seems to go from +3 to +2, then +1, then 0. (+3/+2) isn't settled: at a charge of +2, no state was found that holds its electron, but with a calculated band mass of 0.25 free-electron masses that would be bound too tightly for a hydrogen-like model. (+2/+1) isn't settled: at a charge of +2, no state was found that holds its electron, but with a calculated band mass of 0.25 free-electron masses that would be bound too tightly for a hydrogen-like model. (+1/0) isn't settled: at a charge of +1, a further electron may well be held like the one before it, but this method can't show by how much. It isn't known whether the defect can turn negative.", "Counting from the valence-band top, the study from r²SCAN's energies, in HSE06's gap of 3.3 eV, has (+3/+2) not settled; (+2/+1) not settled; (+1/0) not settled. Not all of that study's levels are settled.", "At a charge of +3, it has 4 O at 1.55 Å, where Zn had 4 O at 1.99 to 2.04 Å.", "At a charge of +1 it can rearrange, but the best such structure that was found misses being stable by 0.31 eV where it comes nearest: it has 3 O at 1.62 to 1.67 Å, where Zn had 4 O at 1.99 to 2.04 Å (of which 1 O is now 2.63 Å away).", "In DD-RSH-CAM some of the charge is in a band at a charge of +2, so that state is left out.", "The defect's own relaxation in DD-RSH-CAM gained 0.14 eV at +3 and 0.07 eV at +1.", "These further numbers aren't settled. A state at a charge of +2 isn't counted, since some of the charge is in a band. If it is counted, then by DD-RSH-CAM's own states, at +3, +2 and +1, (+3/+2) lies 0.47 eV below the conduction-band bottom, and (+2/+1) lies 0.43 eV inside the conduction band. The energy of so spread an electron depends on the cell. At its one k-point, the perfect crystal's lowest empty level lies 0.74 eV above the conduction-band bottom, and the electron gains up to 0.40 eV by exchange with itself.", "In our tests on oxides of Zn, Cd or main-group metals, DD-RSH-CAM's gap was usually wider than the measured one, in nine of them by 0.7 eV on average. So this gap may be too wide, and levels may lie nearer one edge or both than is given."]}, "run_times": ["HSE06 single point, with a search for lower states, in our DFT code (112 atoms): 18 s on one H100.", "HSE06 relaxation, with a search for lower states, in our DFT code (112 atoms): 21 s on one H200.", "HSE06 band edges of the host in our DFT code (28 atoms): 30 s on 16 vCPUs (AMD EPYC).", "HSE06 relaxation of the host's own cell in our DFT code (28 atoms): 87 s on 8 vCPUs (AMD EPYC).", "HSE06 band edges of the host in our DFT code (28 atoms): 61 s on 8 vCPUs (AMD EPYC).", "HSE06 relaxation, with a search for lower states, in our DFT code, 3 runs (112 atoms): 730 to 1,374 s each on 16 vCPUs (Intel Xeon).", "DD-RSH-CAM single point, with a search for lower states, in our DFT code (112 atoms): 419 s on 16 vCPUs (AMD EPYC).", "DD-RSH-CAM relaxation, with a search for lower states, in our DFT code, 4 runs (112 atoms): 544 to 2,561 s each on 16 vCPUs (AMD EPYC, Intel Xeon).", "DD-RSH-CAM band edges of the host in our DFT code (28 atoms): 41 s on 16 vCPUs (AMD EPYC).", "DD-RSH-CAM relaxation of the host's own cell in our DFT code (28 atoms): 169 s on 8 vCPUs (Intel Xeon).", "DD-RSH-CAM band edges of the host in our DFT code (28 atoms): 123 s on 8 vCPUs (AMD EPYC).", "HSE06 single point of a reference in our DFT code, 2 runs (2 to 4 atoms): 20 to 28 s each on 8 vCPUs (AMD EPYC).", "r²SCAN single point, with a search for lower states, in our DFT code, 2 runs (112 atoms): 62 to 63 s each on 16 vCPUs (AMD EPYC, Intel Xeon).", "r²SCAN single point of a reference in our DFT code, 2 runs (2 to 4 atoms): 3 to 6 s each on 8 vCPUs (AMD EPYC)."]}